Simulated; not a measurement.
{"formula": "YCuSnTe3", "space_group": "Pnma", "property": "Mössbauer parameters", "of": {"nucleus": "119Sn"}, "method": {"name": "r²SCAN+rVV10", "program": "dft", "known_error": "In our tests its isomer shifts missed 27 measured ones by 0.12 mm/s on average, and its splittings were typically a quarter off, and too large for tin(II)."}, "notes": ["The parameters are for atoms at rest. Velocities are for the γ ray of 23.87 keV. The splitting has the sign of eQVzz, for the excited level's tabulated quadrupole moment Q of −132 mb (Stone, IAEA, INDC(NDS)-0833, 2021).", "The isomer shift is against CaSnO₃ or SnO₂, from the density at the nucleus by a straight line that is fitted to the measured shifts of 27 sites. How well it ranks similar crystals hasn't been tested.", "Spin–orbit coupling is left out, which can move the gradients at and beside Sn and Te. In our tests it moved some heavy elements' by next to nothing, and Bi's in Bi₂Se₃ by over half.", "The remaining notes are on the crystal's structure and ground state.", "r²SCAN+rVV10 puts Cu's and Ag's filled d levels too high, so such a compound's gap is typically 0.6 to 1.1 eV too narrow, and can close.", "With spin–orbit coupling a gap in r²SCAN+rVV10 is usually too narrow, so it needn't be nearer the real one than the gap without."], "caution": "The crystal's structure or ground state is in some doubt; see the notes after the results.", "structure": {"cell": {"a": 11.144, "b": 4.245, "c": 14.332}, "sites": [["Y", "4c", 0.0266, 0.25, 0.2397], ["Cu", "4c", 0.2395, 0.25, 0.7244], ["Sn", "4c", 0.292, 0.25, 0.0022], ["Te", "4c", 0.0469, 0.25, 0.6119], ["Te", "4c", 0.2695, 0.25, 0.336], ["Te", "4c", 0.4059, 0.25, 0.5992]], "relaxed_in": "r²SCAN+rVV10", "starting_structure": "a calculated one from the Open Quantum Materials Database"}, "values": {"sites": {"Sn": {"isomer_shift_mm_per_s": 3.73, "quadrupole_splitting_mm_per_s": -0.29, "Vzz_1e21_V_per_m2": 3.33, "asymmetry": 0.56, "Vzz_axis": "at 69° to its shortest bond (to Te)"}}}, "ground_state": {"method": "r²SCAN+rVV10", "program": "dft", "energy_above_hull_meV_per_atom": 46, "magnetic_order": "none"}, "notes_on_the_results": {"notes": ["By Löwdin's projections, Sn's valence shell holds 1.93 s and 1.75 p electrons, of which the p orbital along the axis of Vzz holds 0.56 electrons, and the two across it 0.59 each on average. These counts move charge from anions to cations, so they compare only between sites with like neighbours, and to about 0.03 electron. In our tests an imbalance of under 0.2 electron followed the gradient poorly. In a few test crystals an s electron was worth about +3.6 mm/s of shift, and a p electron −0.4.", "The remaining notes are on the crystal's structure and ground state.", "The ground state's band edges weren't searched for again with spin–orbit coupling, so its gap with that may be too wide."]}, "run_times": {"this_property": ["r²SCAN+rVV10 single point with electric field gradients (24 atoms, 56 k-points): 30 s on 16 vCPUs (AMD EPYC).", "r²SCAN+rVV10 single point (24 atoms, 56 k-points): 43 s on 16 vCPUs (AMD EPYC).", "Together these used 19 vCPU-minutes."]}}